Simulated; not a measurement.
{"series": "Cu(iPr-amd)* → Cu* + iPr-amd* (iPr-amd is N,N'-diisopropylacetamidinate, C8H17N2), on the clean faces of conductors", "what_changes": "the face", "about": "These values are gathered from the members' own records, and the series may have further members that aren't given here. A pair of members is compared in the methods that have both. The methods disagree on it if two put it in opposite orders, each by more than any stated margin, and it's otherwise too close to tell if one is within that margin. Signs are counted likewise. A percentage is null where the mean size is within the margin. Agreement between methods doesn't show that they're right.", "quantities": [{"quantity": "the reaction's energy, in eV", "methods_and_checks": ["Plane-wave PAW DFT. rev-vdW-DF2 made the structures and vibrations, from starts that learned potentials proposed, and r²SCAN+rVV10, optB88-vdW and RPBE are single points on those structures. optB88-vdW is close kin to rev-vdW-DF2, so their agreement shows little, and RPBE has no dispersion, so it binds large fragments too weakly. A star marks what is adsorbed. Each fragment is alone in its cell on a clean face, where a film that grows is crowded and rough. Energies are electronic, with no zero-point energy unless they say so. Against 9 binding energies of H, O and small molecules on Ru, Rh and Ir, derived from measurements, the mean absolute error was 0.33 eV (29% of the mean size) in rev-vdW-DF2, 0.49 (43%) in r²SCAN+rVV10, 0.33 (29%) in optB88-vdW and 0.29 (25%) in RPBE. In rev-vdW-DF2, all of them were too strong. RPBE's error is mostly that of NH₃ and two alkanes, which it binds too weakly or not at all. In rev-vdW-DF2, 7 differences between them of over 0.2 eV (0.61 on average) were 25% off, and 100% had the right sign. So rev-vdW-DF2 missed our pass mark (0.2 eV and 25%, with differences under 50% off and 85% right in sign). Trends between faces are barely tested. No measured case had a halogen, a precursor or a large ligand, or was on Mo or a compound. In all 26 whole reactions that were checked against tabulated enthalpies (of metal halides, carbonyls and RuO₄), all four methods put the way from the gaseous precursor to the film too far uphill, by a mean 1.6 to 1.9 eV a molecule (47% to 57% of the mean size). Their spread doesn't show this error, and how it's shared among the steps is unknown."], "members": [{"member": "Cu(111)", "rev-vdW-DF2": 0.18, "r²SCAN+rVV10": 0.2, "optB88-vdW": 0.2, "RPBE": 0.36}, {"member": "η₂-CuAl(001)", "rev-vdW-DF2": -0.21, "r²SCAN+rVV10": 0.0, "optB88-vdW": -0.29, "RPBE": -0.18}, {"member": "θ-CuAl₂(001)", "note": "Cu* moves distant atoms of the slab by up to 0.63 Å, so its energy may include a change of the face itself.", "rev-vdW-DF2": -0.09, "r²SCAN+rVV10": -0.16, "optB88-vdW": -0.16, "RPBE": 0.02}, {"member": "θ-CuAl₂(101)", "rev-vdW-DF2": 0.0, "r²SCAN+rVV10": 0.11, "optB88-vdW": -0.03, "RPBE": -0.07}], "agreement": {"margin": 0.05, "all methods but RPBE": {"on_each_member's_sign": {"agree": 2, "disagree": 0, "too_close_to_tell": 2}, "on_each_pair's_order": {"agree": 5, "disagree": 1}}, "all methods": {"on_each_member's_sign": {"agree": 1, "disagree": 1, "too_close_to_tell": 2}, "on_each_pair's_order": {"agree": 4, "disagree": 2}}, "r²SCAN+rVV10 against rev-vdW-DF2": {"on_each_member's_sign": {"agree": 2, "disagree": 0, "too_close_to_tell": 2}, "on_each_pair's_order": {"agree": 5, "disagree": 1}, "mean_difference": 0.0675, "mean_absolute_difference_as_percent_of_the_mean_size": 85.4, "mean_absolute_difference_in_changes_between_members_as_percent_of_their_mean_size": 73.8}, "optB88-vdW against rev-vdW-DF2": {"on_each_member's_sign": {"agree": 3, "disagree": 0, "too_close_to_tell": 1}, "on_each_pair's_order": {"agree": 6, "disagree": 0}, "mean_difference": -0.04, "mean_absolute_difference_as_percent_of_the_mean_size": 41.7, "mean_absolute_difference_in_changes_between_members_as_percent_of_their_mean_size": 27.0}, "RPBE against rev-vdW-DF2": {"on_each_member's_sign": {"agree": 2, "disagree": 0, "too_close_to_tell": 2}, "on_each_pair's_order": {"agree": 5, "disagree": 1}, "mean_difference": 0.0625, "mean_absolute_difference_as_percent_of_the_mean_size": 81.2, "mean_absolute_difference_in_changes_between_members_as_percent_of_their_mean_size": 65.9}}}, {"quantity": "the barrier, as the rise from the reactants to the highest of them, the top and the products, in eV", "methods_and_checks": ["Plane-wave PAW DFT. rev-vdW-DF2 made the structures and vibrations, from starts that learned potentials proposed, and r²SCAN+rVV10, optB88-vdW and RPBE are single points on those structures. optB88-vdW is close kin to rev-vdW-DF2, so their agreement shows little, and RPBE has no dispersion, so it binds large fragments too weakly. A star marks what is adsorbed. Each fragment is alone in its cell on a clean face, where a film that grows is crowded and rough. Energies are electronic, with no zero-point energy unless they say so. Against 15 barriers of small molecules on Ru, Rh, Ir and NiAl, derived from measurements (three are those of functionals that match molecular beams, one of them RPBE), the mean absolute error was 0.41 eV (46% of the mean size) in rev-vdW-DF2, 0.50 (55%) in r²SCAN+rVV10, 0.35 (39%) in optB88-vdW and 0.16 (18%) in RPBE. On average rev-vdW-DF2 put the 7 from the gas 0.56 eV (77%) too low, the 5 splittings on the surface 0.29 eV (31%) too low and the 3 recombinations 0.28 eV (22%) too high. In rev-vdW-DF2, 29 differences between them of over 0.2 eV (0.87 on average) were 58% off, and 86% had the right sign. So rev-vdW-DF2 missed our pass mark (0.2 eV and 25%, with differences under 50% off and 85% right in sign). RPBE met it. Trends between faces are barely tested. No measured case had a halogen, a precursor or a large ligand, or was on Mo or a silicide. In all 26 whole reactions that were checked against tabulated enthalpies (of metal halides, carbonyls and RuO₄), all four methods put the way from the gaseous precursor to the film too far uphill, by a mean 1.6 to 1.9 eV a molecule (47% to 57% of the mean size). Their spread doesn't show this error, and how it's shared among the steps is unknown."], "members": [{"member": "Cu(111)", "rev-vdW-DF2": 0.39, "r²SCAN+rVV10": 0.37, "optB88-vdW": 0.4, "RPBE": 0.73}, {"member": "η₂-CuAl(001)", "rev-vdW-DF2": 0.81, "r²SCAN+rVV10": 1.06, "optB88-vdW": 0.73, "RPBE": 0.96}, {"member": "θ-CuAl₂(001)", "note": "Cu* moves distant atoms of the slab by up to 0.63 Å, so its energy may include a change of the face itself. On a rigid slab the saddle has no imaginary mode, so its lowest one is left out of the rates.", "rev-vdW-DF2": 0.62, "r²SCAN+rVV10": 0.74, "optB88-vdW": 0.57, "RPBE": 0.77}, {"member": "θ-CuAl₂(101)", "note": "On a rigid slab the saddle has no imaginary mode, so its lowest one is left out of the rates.", "rev-vdW-DF2": 0.48, "r²SCAN+rVV10": 0.61, "optB88-vdW": 0.42, "RPBE": 0.43}], "agreement": {"margin": 0.05, "all methods but RPBE": {"on_each_member's_sign": {"agree": 4, "disagree": 0}, "on_each_pair's_order": {"agree": 5, "disagree": 0, "too_close_to_tell": 1}}, "all methods": {"on_each_member's_sign": {"agree": 4, "disagree": 0}, "on_each_pair's_order": {"agree": 4, "disagree": 1, "too_close_to_tell": 1}}, "r²SCAN+rVV10 against rev-vdW-DF2": {"on_each_member's_sign": {"agree": 4, "disagree": 0}, "on_each_pair's_order": {"agree": 6, "disagree": 0}, "mean_difference": 0.12, "mean_absolute_difference_as_percent_of_the_mean_size": 22.6, "mean_absolute_difference_in_changes_between_members_as_percent_of_their_mean_size": 58.6}, "optB88-vdW against rev-vdW-DF2": {"on_each_member's_sign": {"agree": 4, "disagree": 0}, "on_each_pair's_order": {"agree": 5, "disagree": 0, "too_close_to_tell": 1}, "mean_difference": -0.045, "mean_absolute_difference_as_percent_of_the_mean_size": 8.7, "mean_absolute_difference_in_changes_between_members_as_percent_of_their_mean_size": 20.0}, "RPBE against rev-vdW-DF2": {"on_each_member's_sign": {"agree": 4, "disagree": 0}, "on_each_pair's_order": {"agree": 4, "disagree": 1, "too_close_to_tell": 1}, "mean_difference": 0.147, "mean_absolute_difference_as_percent_of_the_mean_size": 30.0, "mean_absolute_difference_in_changes_between_members_as_percent_of_their_mean_size": 83.6}}}]}